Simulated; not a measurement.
{"material": "amorphous Al₈₂Hf₁₈ oxide", "family": "amorphous high-κ oxides", "design": {"base": "Al", "second": "Hf", "second_percent": 18, "third": null, "third_percent": 0, "fourth": null, "fourth_percent": 0, "nitrogen": 0}, "nominal_atomic_percent": {"Al": 31.66, "Hf": 6.95, "O": 61.39}, "method": "One cell of this glass, which learned potentials quenched from the melt and DFT then relaxed. One cell's values scatter about the glass's. Springs kept the hot anions from pairing. So fast a quench leaves more disorder than a real glass has, and the composition may really crystallise or unmix. VASP then calculated the cells in r²SCAN+rVV10 at one k-point, without spin. A cell counts as relaxed if no force is over 0.15 eV/Å. A learned potential proposes how the ions follow a strain or a field, and directions in which it slides are pinned. That can leave one cell's modulus a fifth too high. The moduli are Voigt's averages, an upper bound. Neighbours are counted within 1.32 times the cation's usual distance to its three nearest anions, and their means are over the cations. The mean bond length averages each kind of bond's median. The formation energy is from the elements' crystals and molecules, whose runs had their own cutoff and k-meshes, with no correction. The electrons' responses are plain r²SCAN's. The spectrum is of independent electrons on a finer mesh, with the empty bands raised by HSE06's shift. Tauc's line is fitted where α is 30,000 to 200,000 per cm, and no gap is given where it ends well below the cells' lowest transitions. The index is at 633 nm, from ε∞ in a finite field, with that spectrum's dispersion.", "check_against_measurements": {"summary": "Against measurements on dense films and bulk glasses of oxides and oxynitrides, this method's mean error, and its root-mean-square error in a change, were: density 1% low and 5% (45 cases); Young's modulus 18% low and 21% (29 cases); index 1% high and 3% (34 cases); dielectric constant κ 3% low and 37% (76 cases); Tauc gap 13% low and 23% (31 cases, and 1 with no value). Over amorphous materials of all sorts, they were 1% high and 2% for 50 bond lengths, and 1% high and 13% for 53 coordination numbers. No formation energy or thermal conductivity was compared.", "properties": {"density": {"bar": "met", "least_change_taken_as_resolved": "12%"}, "Young's modulus": {"bar": "missed, with an error in a change of 21% (23% among films), against a bar of 11% and 64% for predicting no change", "least_change_taken_as_resolved": "26%"}, "refractive index": {"bar": "missed, with an error in a change of 4.1% among films, against a bar of 3.5% and 19% for predicting no change", "least_change_taken_as_resolved": "7%"}, "dielectric constant κ": {"bar": "missed, with an error in a change of 37% (45% among films), against a bar of 15% and 90% for predicting no change", "least_change_taken_as_resolved": "57%"}, "Tauc gap": {"bar": "missed, with an error in a change of 23%, against a bar of 9% and 39% for predicting no change", "least_change_taken_as_resolved": "26%"}, "mean bond length": {"bar": "missed, with an error in a change of 2.7% among films, against a bar of 2% and 22% for predicting no change", "least_change_taken_as_resolved": "4%"}, "mean coordination number": {"bar": "missed, with an error in a change of 13% (15% among films), against a bar of 10% and 69% for predicting no change", "least_change_taken_as_resolved": "17%"}}}, "atoms_in_the_cell": {"Al": 32, "Hf": 7, "O": 62}, "density_g_per_cm3": 4.589, "youngs_modulus_gpa": 150.904, "mean_coordination": 4.923, "mean_bond_length_angstrom": 1.882, "formation_energy_ev_per_atom": -3.314, "static_dielectric_constant": 10.021, "refractive_index": 1.765, "tauc_gap_ev": 5.882, "bulk_modulus_gpa": 120.165, "shear_modulus_gpa": 58.458, "electronic_dielectric_constant": 3.057, "hse06_gap_between_levels_at_gamma_ev": 5.506, "failures": [], "structure_from_the_learned_potential": {"cubic_cell_side_angstrom": 10.405, "positions_angstrom": {"Al": [[2.606, 6.979, 1.89], [1.896, 8.117, 6.241], [4.25, 1.893, 8.408], [5.733, 9.926, 0.849], [8.695, 8.381, 7.077], [0.99, 5.65, 8.249], [2.215, 9.161, 3.16], [8.631, 5.031, 7.268], [2.797, 1.003, 0.561], [0.812, 10.054, 7.898], [6.541, 9.531, 4.1], [5.101, 1.856, 5.566], [4.81, 4.637, 4.782], [3.445, 6.107, 9.654], [9.984, 2.959, 4.966], [6.473, 8.036, 9.439], [2.43, 3.379, 6.258], [9.326, 4.366, 10.19], [7.046, 6.493, 5.309], [5.997, 4.719, 9.167], [9.556, 1.812, 7.199], [3.591, 9.205, 8.852], [0.869, 9.588, 0.497], [2.048, 1.606, 3.763], [8.462, 8.433, 2.132], [7.132, 2.641, 8.193], [1.344, 2.724, 8.946], [4.644, 0.998, 2.846], [4.507, 7.228, 4.373], [7.209, 3.28, 3.593], [4.508, 6.805, 7.258], [1.755, 4.52, 3.677]], "Hf": [[10.221, 2.385, 1.797], [6.3, 10.032, 7.116], [9.782, 9.868, 4.568], [8.531, 10.397, 10.189], [5.974, 5.822, 1.556], [9.414, 5.789, 3.144], [6.406, 2.584, 0.792]], "O": [[9.663, 4.55, 1.514], [5.499, 9.826, 2.625], [5.005, 8.885, 10.049], [5.766, 8.044, 7.624], [0.135, 3.103, 10.102], [9.435, 1.214, 5.59], [4.499, 1.257, 1.042], [7.873, 5.233, 4.411], [3.464, 7.932, 3.189], [1.712, 3.027, 2.702], [6.411, 1.66, 6.872], [1.04, 0.997, 0.871], [9.644, 5.348, 8.702], [6.605, 0.715, 10.25], [1.025, 6.772, 6.953], [7.785, 9.313, 5.853], [10.18, 9.227, 6.679], [3.864, 2.502, 6.786], [8.928, 2.812, 3.544], [7.701, 3.685, 9.886], [1.393, 9.055, 4.713], [5.258, 4.311, 0.431], [3.847, 1.841, 4.235], [8.279, 6.696, 6.63], [9.346, 3.504, 6.62], [9.633, 9.372, 1.199], [6.2, 7.813, 4.417], [0.396, 0.784, 3.408], [9.592, 7.754, 3.536], [5.506, 0.048, 5.251], [3.048, 4.49, 4.985], [8.425, 1.402, 8.431], [0.165, 4.627, 4.458], [7.267, 8.873, 0.671], [3.414, 7.481, 8.552], [4.498, 5.339, 8.39], [6.998, 4.194, 2.114], [5.936, 3.325, 4.884], [2.324, 9.416, 7.42], [6.232, 1.936, 2.77], [4.574, 0.178, 8.131], [5.441, 5.892, 5.881], [7.058, 4.383, 7.653], [1.606, 3.992, 7.692], [6.544, 6.343, 9.913], [2.885, 2.135, 9.516], [7.807, 9.02, 8.527], [2.86, 0.322, 2.683], [1.536, 5.895, 2.686], [7.798, 6.744, 2.055], [8.569, 1.635, 1.019], [1.594, 8.431, 1.654], [3.964, 6.512, 0.889], [10.368, 9.662, 9.34], [8.095, 9.762, 3.333], [2.539, 9.873, 10.101], [0.729, 1.427, 7.865], [1.783, 5.697, 9.78], [1.349, 2.434, 5.25], [4.884, 5.706, 3.382], [5.592, 2.783, 9.059], [3.534, 7.463, 5.844]]}}, "structure_relaxed_by_dft": {"cubic_cell_side_angstrom": 10.396, "positions_angstrom": {"Al": [[2.604, 6.97, 1.889], [1.902, 8.11, 6.225], [4.244, 1.897, 8.407], [5.724, 9.916, 0.851], [8.701, 8.365, 7.073], [0.986, 5.649, 8.233], [2.203, 9.161, 3.145], [8.621, 5.026, 7.25], [2.794, 0.999, 0.566], [0.828, 10.047, 7.893], [6.544, 9.524, 4.116], [5.094, 1.853, 5.563], [4.795, 4.641, 4.789], [3.435, 6.105, 9.644], [9.964, 2.94, 4.967], [6.471, 8.026, 9.428], [2.418, 3.365, 6.253], [9.312, 4.373, 10.176], [7.039, 6.486, 5.307], [5.988, 4.715, 9.161], [9.537, 1.787, 7.191], [3.599, 9.203, 8.833], [0.87, 9.576, 0.489], [2.041, 1.596, 3.759], [8.452, 8.426, 2.137], [7.13, 2.656, 8.184], [1.339, 2.727, 8.942], [4.646, 0.995, 2.841], [4.503, 7.23, 4.364], [7.203, 3.294, 3.599], [4.512, 6.807, 7.255], [1.745, 4.517, 3.676]], "Hf": [[10.21, 2.393, 1.791], [6.336, 10.057, 7.143], [9.772, 9.843, 4.566], [8.528, 10.378, 10.19], [5.97, 5.814, 1.555], [9.414, 5.788, 3.147], [6.413, 2.571, 0.791]], "O": [[9.651, 4.556, 1.509], [5.499, 9.816, 2.632], [5.006, 8.878, 10.034], [5.763, 8.055, 7.614], [0.125, 3.102, 10.093], [9.413, 1.21, 5.576], [4.506, 1.248, 1.033], [7.866, 5.217, 4.417], [3.454, 7.929, 3.184], [1.703, 3.025, 2.703], [6.403, 1.688, 6.858], [1.031, 0.994, 0.866], [9.633, 5.344, 8.688], [6.601, 0.702, 10.228], [1.007, 6.779, 6.94], [7.791, 9.301, 5.846], [10.173, 9.239, 6.675], [3.851, 2.493, 6.782], [8.92, 2.808, 3.535], [7.701, 3.665, 9.864], [1.401, 9.037, 4.707], [5.262, 4.304, 0.433], [3.838, 1.812, 4.235], [8.275, 6.691, 6.618], [9.332, 3.486, 6.63], [9.629, 9.348, 1.202], [6.199, 7.804, 4.413], [0.404, 0.762, 3.402], [9.581, 7.755, 3.556], [5.522, 0.053, 5.268], [3.033, 4.479, 4.984], [8.386, 1.364, 8.407], [0.157, 4.606, 4.458], [7.261, 8.864, 0.683], [3.405, 7.479, 8.542], [4.495, 5.341, 8.386], [7.004, 4.193, 2.11], [5.913, 3.326, 4.872], [2.337, 9.415, 7.395], [6.223, 1.939, 2.771], [4.584, 0.187, 8.13], [5.436, 5.893, 5.881], [7.045, 4.395, 7.644], [1.601, 3.991, 7.684], [6.548, 6.332, 9.904], [2.879, 2.138, 9.514], [7.814, 9.001, 8.525], [2.856, 0.328, 2.645], [1.521, 5.899, 2.696], [7.802, 6.738, 2.054], [8.558, 1.63, 1.018], [1.6, 8.422, 1.637], [3.962, 6.505, 0.887], [10.359, 9.649, 9.326], [8.087, 9.76, 3.33], [2.532, 9.874, 10.072], [0.722, 1.428, 7.866], [1.771, 5.694, 9.772], [1.34, 2.421, 5.244], [4.876, 5.704, 3.381], [5.589, 2.78, 9.053], [3.532, 7.45, 5.837]]}}, "run_times": ["melt and quench on the learned potential PET-MAD-S 1.6 (with VASP's single points, to correct its pressure), 6 runs (101 atoms): 6,317 to 6,946 s each on 4 vCPUs (AMD EPYC).", "r²SCAN+rVV10 relaxation in VASP, 6 runs (101 atoms): 208 to 394 s each on 16 vCPUs (AMD EPYC, Intel Xeon).", "r²SCAN response to a field in VASP, 4 runs (101 atoms): 672 to 1,228 s each on 16 vCPUs (AMD EPYC).", "r²SCAN+rVV10 force constants in VASP, 4 runs (101 atoms): 427 to 691 s each on 16 vCPUs (AMD EPYC, Intel Xeon).", "r²SCAN+rVV10 elastic constants in VASP, 6 runs (101 atoms): 571 to 875 s each on 16 vCPUs (AMD EPYC, Intel Xeon).", "HSE06 levels in VASP, 4 runs (101 atoms): 159 to 255 s each on 16 vCPUs (AMD EPYC).", "r²SCAN optical spectrum in VASP, 4 runs (101 atoms): 338 to 576 s each on 16 vCPUs (AMD EPYC)."]}